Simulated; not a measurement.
{"formula": "Hg2Cd", "space_group": "I4/mmm", "property": "surface energy and work function", "of": {"face": "(1 0 1)", "terminations": ["Cd, with Hg at 1.23 Å beneath it as cut", "Hg, with Hg at 1.23 Å beneath it as cut"]}, "method": {"name": "r²SCAN on a slab", "program": "dft", "known_error": "In our r²SCAN tests, work functions were 0.2 eV too low on average and up to 0.7 (37 faces of 16 crystals), and five elements' mean surface energies within 21% of measurement; compounds' are untested."}, "notes": ["The surface stress is rough: in our test on one face of a metal, it went from 0.8 to 1.9 N/m with the mesh and the thickness.", "The cut breaks 25.8 Hg–Cd (2.86 to 3.22 Å) and 10.3 Hg–Hg (3.22 Å) bonds per nm², for the two new faces together.", "The slab's two sides differ, so its energy and stress are their means, and any pair of numbers is in the order of the terminations.", "The slab is bare and stoichiometric. A learned potential (PET-OMat) chose its cut and starting positions, from which r²SCAN relaxed it, with its middle held. A reconstruction may have been missed, and no other thickness was tried.", "The values leave out spin–orbit coupling."], "caution": "Some of these results are doubtful; see the notes after them.", "structure": {"cell": {"a": 4.082, "c": 8.589}, "sites": [["Hg", "4e", 0, 0, 0.3328], ["Cd", "2a", 0, 0, 0]], "relaxed_in": "r²SCAN", "starting_structure": "a calculated one from the Materials Project", "slab": {"atoms": 12, "thickness_A": 14.7, "surface_cell": {"a": 4.08, "b": 5.17, "gamma": 113.2}}}, "values": {"mean_surface_energy_J_per_m2": 0.41, "work_function_eV": [3.98, 4.25], "mean_tensile_surface_stress_averaged_over_directions_N_per_m": 0.3, "outer_atoms_move_out_from_slab_middle_A": [{"Cd": -0.73}, {"Hg": 0.12}]}, "ground_state": {"method": "r²SCAN", "program": "dft", "energy_above_hull_meV_per_atom": 8, "magnetic_order": "none"}, "notes_on_the_results": {"notes": ["Relaxing forms new Cd–Cd bonds of 3.04 Å.", "It moves Hg atoms by up to 1.5 Å, so the values are of a face that has rearranged, and may no longer end as it was cut.", "Another cut of this face gives 0.43 J/m².", "The remaining notes are on the crystal's structure and ground state.", "Learned potentials relaxed some other structures of this formula and put them higher, and DFT didn't calculate them, so one may still be lower."]}, "run_times": {"this_property": ["The learned potential PET-OMat, first guess at the structure, which DFT may not use (3 atoms): 11 s on 4 vCPUs (AMD EPYC).", "The learned potential PET-OMat, screening and relaxations of candidate slabs, 3 runs (at most 112 atoms): from 34 s (1 face) to 4.3 min (13 faces) on 16 vCPUs (AMD EPYC), summing to 5.9 min.", "r²SCAN relaxation in a fixed cell, 4 runs (cell with vacuum): from 16 s (12 atoms, 81 k-points, 4 steps) to 28 s (12 atoms, 81 k-points, 5 steps) on 16 vCPUs (AMD EPYC), summing to 86 s.", "r²SCAN single point, 3 runs (cell with vacuum): from 17 s (15 atoms, 121 k-points) to 23 s (12 atoms, 196 k-points) on 16 vCPUs (AMD EPYC), summing to 58 s.", "r²SCAN single point, 4 runs: from 28 s (3 atoms, 2,783 k-points) to 46 s (12 atoms, 196 k-points, cell with vacuum) on 4 vCPUs (AMD EPYC), summing to 2.3 min.", "Together these used 2.4 vCPU-hours.", "These runs were for 4 cuts of its faces together."]}}